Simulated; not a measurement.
{"formula": "Rb2Sb2Se3S", "space_group": "P1", "property": "point defect", "of": {"defect": "Nd on Sb's site", "site": ["Sb", "1a", 0.5668, 0.44, 0.9929]}, "method": {"name": "r²SCAN+rVV10 supercell at one k-point, searched from several starting structures in PBEsol, corrected for its size, and set against HSE06's band edges, with the 4f electrons of Nd held in the core, as many as Nd³⁺ has", "program": "VASP 6.6.1, with our DFT code for the band edges and the permittivity, and pydefect 0.10.1 for the correction", "known_error": "This sort of defect wasn't checked systematically, but donors' levels deeper than 0.1 eV were 0.4 eV from measured ones on average, and anion vacancies' 0.6 eV; any level at which the 4f shell of Nd gains or loses an electron is missing, and so is any charge that needs one; formation energies were 0.5 eV off for Schottky and Frenkel pairs, nearly all in halides, and a like calculation of neutral oxygen vacancies was 0.8 eV off."}, "notes": ["Charges from +2 to −2 were calculated, in a supercell of 48 atoms whose images lie 12.6 Å apart. There, at one mean-value k-point, away from Γ, VASP relaxed 16 defect structures with PBEsol, and then, with r²SCAN+rVV10, the best at each charge that the defect held. A relaxation stops, often at its first step in the second functional, once it is predicted to gain under 4 meV more in the first or 8 meV in the second, and that gain is counted. One that runs out of steps may have up to 50 meV left. The size correction (after Kumagai and Oba) uses a static permittivity of 5 to 32 by axis. Of two sites it is on the one that is lowest at a charge of 0, by 0.01 eV in PBEsol. Its other charges were started only there, and on another site its levels may differ.", "An electron that might trap itself beside it wasn't sought. Only the nearest neighbours are listed, so longer bonds may be left out.", "The remaining notes are on the crystal's structure and ground state.", "The gap in r²SCAN+rVV10 is typically 20 to 30% too narrow, by our tests."], "caution": "Some of these results are doubtful; see the notes after them.", "values": {"stable_charges": null, "transition_levels": null, "formation_energy_with_fermi_level_at_valence_band_top_eV": null, "formation_energy_with_fermi_level_in_mid_gap_eV": null}, "structure": {"cell": {"a": 6.63, "b": 6.794, "c": 7.117, "alpha": 113.72, "beta": 106.92, "gamma": 93.58}, "sites": [["Rb", "1a", 0, 0, 0], ["Rb", "1a", 0.3137, 0.7146, 0.4805], ["Sb", "1a", 0.5668, 0.44, 0.9929], ["Sb", "1a", 0.7319, 0.2567, 0.4662], ["Se", "1a", 0.3674, 0.2346, 0.5242], ["Se", "1a", 0.8017, 0.6285, 0.4579], ["Se", "1a", 0.9313, 0.4637, 0.9297], ["S", "1a", 0.5105, 0.0928, 0.0101]], "relaxed_in": "r²SCAN+rVV10", "starting_structure": "a calculated one from the Open Quantum Materials Database"}, "ground_state": {"method": "r²SCAN+rVV10", "program": "our DFT code", "energy_above_hull_meV_per_atom": 21, "magnetic_order": "none"}, "notes_on_the_results": {"notes": ["The band edges are HSE06's, by our DFT code, 2.1 eV apart. Aligned by the mean electrostatic potential, HSE06's valence-band top lies 0.22 eV below r²SCAN+rVV10's, and its conduction-band bottom 0.28 eV above r²SCAN+rVV10's, whose gap is 1.64 eV with the supercell's settings. These values leave out spin–orbit coupling, which narrows the ground state's gap by 0.05 eV. Unless it is said below, a deep level stays put while those edges move, so its depth changes by that edge's shift.", "The defect's levels aren't settled, since at a charge of +2 and −2 the whole cell rearranged. Started from the same rearrangement, the perfect supercell gains nothing that matters in PBEsol, so the rearrangement is the defect's own, and reaches too far for this cell.", "The study goes on without counting those runs of the defect, so none of the numbers below is settled. That leaves no calculated state at a charge of +2 and −2, though one there may be stable. It may lie far lower, so any formation energy below may be far too high, and any charge beyond those that were calculated is a guess. As the Fermi level rises through the gap, the defect's charge goes from +1 to 0. (+1/0) lies 0.43 eV above the valence-band top and 1.71 eV below the conduction-band bottom: its hole traps itself on and around one Se (one with 1 Nd, 3 Rb and 1 Sb neighbours). That comes from the closed shell's own orbital, counted from the band edge, which avoids the self-interaction that spreads such a carrier. This level moves with that edge, so HSE06's shift is no part of its depth. In our tests a carrier that spreads this far over its neighbours came out 0.2 to 0.3 eV too deep in a cell of the usual size. This study doesn't try the perfect crystal, which may trap a hole as deeply by itself.", "At a charge of 0, it has 1 S at 2.65 Å and 4 Se at 2.90 to 3.16 Å, where Sb had 1 S at 2.42 Å and 3 Se at 2.59 to 2.89 Å, and lies 0.4 Å off the site. At a charge of +1 the defect has the trapped hole. 27% of its orbital is on one Se, with 22% on one Sb, 20% on one S and 14% in all on two more Se, up to 5.3 Å away. The first Se's bond to Sb, of 2.66 Å, shortens by 0.03 Å, its bond to Nd, of 2.90 Å, lengthens by 0.10 Å, and its 3 bonds to Rb, of 3.40 to 3.50 Å, lengthen by between 0.00 and 0.09 Å. Another bond of 2.99 Å, between one S and one Sb, shortens by 0.26 Å.", "Formation energy, not settled: 1.33 eV with the Fermi level in mid-gap (0.90 eV at the valence-band top and 1.33 eV at the conduction-band bottom), under the conditions of growth that favour the defect most, with chemical potentials, counted from the elements at 0 K, of −5.04 eV for Nd and 0.00 eV for Sb, in equilibrium with solid RbSbS₂ from the Materials Project and solid RbNdS₂ from the Materials Project. These energies put the crystal 21 meV per atom above its competing phases of other formulas, which is within the functional's error, so it is taken as level with them, which narrows the chemical potentials' range or fixes them.", "At a charge of +1 the defect can capture an electron from the conduction-band bottom, which frees 1.71 eV. Its luminescence isn't settled, since its levels aren't, so these numbers are only for information. The atoms then move, by 11.3 amu^½ Å in mass-weighted distance, and give 0.57 eV to phonons, so the emission peaks at 1.14 eV. Of that relaxation, 0.17 eV is the correction for the cell's size, mostly for the ions' polarisation beyond it. The motion and its forces are only those within the cell. By the forces that set off that motion, the phonons' mean energy is 23 meV, and so the Huang–Rhys factor is 25. That makes the band 0.27 eV wide at half its height in the cold, and 0.42 eV at 300 K. The two states' parabolas cross 0.56 eV up, which is the classical barrier to capture without light. Any error in HSE06's gap passes into these energies.", "At a charge of +2 and −2 at least one starting structure didn't settle, or rearranged the whole cell, and is left out. The 4f electrons of Nd are held in the core, so any band edge, level or trapping that they would bring is left out.", "These further numbers aren't settled. States at a charge of +2 and −2 aren't counted, since the whole cell rearranged. If they are counted, then by r²SCAN+rVV10's own states, at +2, 0 and −2, without the trapped one, (0/−2) lies 0.30 eV below the conduction-band bottom, and the uncounted state at a charge of +2 misses being stable by 2.46 eV."]}, "run_times": {"this_property": ["Our DFT code, r²SCAN single point (8 atoms, 36 k-points): 9 s on 4 vCPUs (Intel Xeon).", "Our DFT code, r²SCAN single point (8 atoms, 150 k-points): 10 s on 16 vCPUs (Intel Xeon).", "Our DFT code, r²SCAN single point with band energies (8 atoms, 36 k-points, bands at 155 k-points): 17 s on 16 vCPUs (Intel Xeon).", "Our DFT code, r²SCAN single point with band energies, 4 runs (8 atoms): from 15 s (36 k-points, bands at 15 k-points) to 26 s (36 k-points, bands at 80 k-points) on 4 vCPUs (Intel Xeon), summing to 81 s.", "Our DFT code, HSE06 single point with band energies (8 atoms, 48 k-points, bands at 3 k-points): 3.4 min on 16 vCPUs (Intel Xeon).", "Our DFT code, r²SCAN DFPT Γ-point phonons, permittivity and Born charges with their ground state (8 atoms, 4×4×4 k-mesh, further k-points of its own for the field's response): 54 s on 16 vCPUs (AMD EPYC).", "pydefect, finite-size charge corrections, 21 runs: 1 to 3 s each on 4 vCPUs (AMD EPYC), summing to 43 s.", "Its runs, timed or not, include those on the perfect crystal, and any on an element, but not those behind its hull of competing phases."]}}